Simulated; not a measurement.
{"formula": "MgF2", "space_group": "Pbcn", "property": "point defect", "of": {"defect": "Sc on Mg's site"}, "method": {"name": "r²SCAN supercell at one k-point, searched from several starting structures in PBEsol, corrected for its size, and set against HSE06's band edges", "program": "VASP 6.6.1, with our DFT code for the band edges and the permittivity, and pydefect 0.10.1 for the correction", "known_error": "Twenty donors' levels were 0.15 eV from measured ones on average, but the seven deeper than 0.1 eV were 0.4 off and the worst 1.4; formation energies were 0.5 eV off for Schottky and Frenkel pairs, nearly all in halides, and a like calculation of neutral oxygen vacancies was 0.8 eV off."}, "notes": ["Charges from +1 to −3 were calculated, in a supercell of 96 atoms whose images lie 10.7 Å apart. There, at one mean-value k-point, away from Γ, VASP relaxed 20 defect structures with PBEsol, and then, with r²SCAN, the best at each charge that the defect held. A relaxation stops, often at its first step in the second functional, once it is predicted to gain under 4 meV more in the first or 8 meV in the second, and that gain is counted. One that runs out of steps may have up to 50 meV left. The size correction (after Kumagai and Oba) uses a static permittivity of 5.3 to 5.5 by axis.", "Only the nearest neighbours are listed, so longer bonds may be left out.", "The remaining notes are on the crystal's structure and ground state.", "The gap of a halide in r²SCAN is typically 25 to 35% too narrow, by our tests."], "caution": "Some of these results are doubtful; see the notes after them.", "structure": {"cell": {"a": 4.582, "b": 5.554, "c": 5.045}, "sites": [["Mg", "4c", 0, 0.1565, 0.25], ["F", "8d", 0.2297, 0.1151, 0.5822]], "relaxed_in": "r²SCAN", "starting_structure": "a calculated one from the Materials Cloud three-dimensional crystals database, as copied in the data set Massive Atomic Diversity"}, "values": {"stable_charges": null, "transition_levels": null, "formation_energy_with_fermi_level_at_valence_band_top_eV": null, "formation_energy_with_fermi_level_in_mid_gap_eV": null}, "ground_state": {"method": "r²SCAN", "program": "our DFT code", "energy_above_hull_meV_per_atom": 7, "magnetic_order": "none"}, "notes_on_the_results": {"notes": ["The band edges are HSE06's, by our DFT code, 9.7 eV apart. Aligned by the mean electrostatic potential, HSE06's valence-band top lies 1.11 eV below r²SCAN's, and its conduction-band bottom 0.31 eV above r²SCAN's, whose gap is 8.25 eV with the supercell's settings. Unless it is said below, a deep level stays put while those edges move, so its depth changes by that edge's shift.", "The defect's levels aren't settled, since at a charge of −1 a run didn't finish or didn't settle.", "The study goes on without counting those runs of the defect, so none of the numbers below is settled. As the Fermi level rises through the gap, the defect's charge goes from +1 to 0. (+1/0) lies 8.08 eV above the valence-band top and 1.58 eV below the conduction-band bottom. A missing state could only deepen the donor level.", "At a charge of +1, it has 6 F at 2.00 to 2.07 Å, where Mg had 6 F at 1.96 to 2.02 Å. At a charge of 0, with one unpaired electron and 96% of the atoms' spin on one Sc, it has 6 F at 2.08 to 2.18 Å, where Mg had 6 F at 1.96 to 2.02 Å.", "Formation energy, not settled: −1.94 eV with the Fermi level in mid-gap (−6.77 eV at the valence-band top and 1.31 eV at the conduction-band bottom), under the conditions of growth that favour the defect most, with chemical potentials, counted from the elements at 0 K, of 0.00 eV for Sc and −0.13 eV for Mg, in equilibrium with elemental Sc and solid ScF₃ from the Materials Project. Where the energy is below zero, the defect would form until it had moved the Fermi level.", "At a charge of 0 the defect can capture a hole from the valence-band top, which frees 8.08 eV. Its luminescence isn't settled, since its levels aren't, so these numbers are only for information. The atoms then move, by 1.8 amu^½ Å in mass-weighted distance, and give 1.65 eV to phonons, so the emission peaks at 6.43 eV. Of that relaxation, 0.64 eV is the correction for the cell's size, mostly for the ions' polarisation beyond it. The motion and its forces are only those within the cell. By the forces that set off that motion, the phonons' mean energy is 60 meV, and so the Huang–Rhys factor is 27. That makes the band 0.74 eV wide at half its height in the cold, and 0.82 eV at 300 K. The two states' parabolas cross 6.3 eV up, which is the classical barrier to capture without light. Any error in HSE06's gap passes into these energies.", "At a charge of −1 at least one starting structure didn't settle, or rearranged the whole cell, and is left out. Where Sc has a partly filled d or f shell, its levels are less sure, since r²SCAN misplaces such a shell. At a charge of −1 the extra electrons spread widely from each of the search's usual starting structures that settled in PBEsol, whose conduction band lies too low. So four distorted starting structures were relaxed again at a k-point where that band lies 0.91 eV higher. The lowest structure that kept those electrons localised was relaxed in r²SCAN at the usual k-point, and kept them there too.", "The remaining notes are on the crystal's structure and ground state.", "The crystal lies 7 meV per atom above another structure of this formula, one from the Materials Project in space group P4_2/mnm."]}, "run_times": {"this_property": ["Our DFT code, r²SCAN single point (12 atoms, 72 k-points): 3 s on 4 vCPUs (AMD EPYC 9R05).", "Our DFT code, HSE06 single point with band energies (12 atoms, 54 k-points, bands at 1 k-point): 17 s on 16 vCPUs (AMD EPYC).", "Our DFT code, r²SCAN single point with band energies (12 atoms, 192 k-points, bands at 4 k-points): 9 s on 4 vCPUs (AMD EPYC).", "Our DFT code, r²SCAN DFPT Γ-point phonons, permittivity and Born charges with their ground state (12 atoms, 72 k-points, further k-points of its own for the field's response): 13 s on 16 vCPUs (AMD EPYC).", "pydefect, finite-size charge corrections, 23 runs: 2 to 5 s each on 4 vCPUs, summing to 63 s.", "Its runs, timed or not, include those on the perfect crystal, and any on an element, but not those behind its hull of competing phases."]}}